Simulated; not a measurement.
{"formula": "C14H14Cl2N4Pb", "space_group": "P2/c", "property": "Bader charges", "method": {"name": "r²SCAN+rVV10, with Bader's analysis of the density", "program": "our DFT code", "known_error": "In our tests on over 100 crystals, our DFT code's and VASP's mean charges of an element differed by 0.01 e in the median, and by about 0.3 e at most, in perchlorates, where our DFT code's match a calculation with all the electrons."}, "notes": ["Sites are numbered by element in the order of the structure's list, and are given only where an element's atoms differ by 0.05 e or more.", "A Bader charge is not an oxidation state: in a salt it's usually smaller, and in an alloy it also counts how the atoms share the space.", "Our own script averages the atoms' charges, and gives any maximum of the density on a bond between two like atoms of a non-metal or metalloid to those atoms.", "The values leave out spin–orbit coupling.", "The remaining notes are on the crystal's structure and ground state.", "Without spin–orbit coupling, the gap in r²SCAN+rVV10 of a halide of Tl or Pb is typically about 10% too narrow."], "values": {"mean_charges_e": {"Pb": 1.32, "C": 0.24, "N": -1.08, "H": 0.08, "Cl": -0.7}, "charges_of_unlike_sites_e": {"C1": 0.55, "C2": -0.02, "C3": 0.53, "C4": -0.01, "C5": -0.02, "C6": -0.05, "C7": 0.69, "N1": -1.34, "N2": -0.82, "H1": 0.09, "H2": 0.11, "H3": 0.07, "H4": 0.06, "H5": 0.04, "H6": 0.08, "H7": 0.06}, "mean_basin_volumes_Å3": {"Pb": 23.6, "C": 10.3, "N": 14.7, "H": 6.5, "Cl": 33.9}}, "structure": {"cell": {"a": 12.891, "b": 4.008, "c": 15.9, "beta": 97.18}, "sites": [["Pb", "2e", 0, 0.0159, 0.25], ["C", "4g", 0.1484, 0.0441, 0.0837], ["C", "4g", 0.22, 0.0201, 0.5276], ["C", "4g", 0.2522, 0.2118, 0.6928], ["C", "4g", 0.312, 0.191, 0.5559], ["C", "4g", 0.3281, 0.2849, 0.6415], ["C", "4g", 0.3666, 0.1568, 0.4072], ["C", "4g", 0.3875, 0.276, 0.4968], ["N", "4g", 0.1634, 0.0511, 0.6648], ["N", "4g", 0.4658, 0.4592, 0.5281], ["H", "4g", 0.0762, 0.1764, 0.0628], ["H", "4g", 0.2017, 0.0612, 0.9627], ["H", "4g", 0.2607, 0.2877, 0.7589], ["H", "4g", 0.293, 0.2636, 0.3771], ["H", "4g", 0.3566, 0.1138, 0.9058], ["H", "4g", 0.3982, 0.4185, 0.6662], ["H", "4g", 0.4304, 0.2248, 0.372], ["Cl", "4g", 0.0955, 0.4734, 0.8635]], "relaxed_in": "r²SCAN+rVV10", "starting_structure": "a measured one from the Crystallography Open Database"}, "ground_state": {"method": "r²SCAN+rVV10", "program": "our DFT code", "energy_above_hull_meV_per_atom": 223, "magnetic_order": "none"}, "notes_on_the_results": {"notes": ["The basins leave out 5% of the cell, where the density is under 0.001 electrons per bohr³."]}, "run_times": {"this_property": ["Our DFT code, r²SCAN+rVV10 single point with Bader charges (70 atoms, 60 k-points): 34 s on 16 vCPUs (AMD EPYC)."]}}